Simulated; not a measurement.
{"formula": "Li2Ba3V2O7Cl4", "space_group": "C2/m", "property": "large polarons", "method": {"name": "r²SCAN, by Fröhlich's model and Feynman's solution of it, from the band masses, the Born charges and the vibrations at Γ", "program": "dft", "known_error": "In our tests on six simple semiconductors and halides, the electrons' coupling lay within 20% of the value that follows from measurements in five (listed by Devreese, arXiv:cond-mat/0004497) and was half of it in CuCl (whose measured phonon we took from memory), and holes, edges of d or f bands and compounds of Pb, Bi or Po weren't tested."}, "notes": ["Masses are in electron masses, at the polar phonons' energy from each band edge, and α is the Fröhlich coupling. The model leaves out short-range forces, which can trap a carrier whatever its α.", "Here k is in the reciprocal vectors of the cell that is given.", "The remaining notes are on the crystal's structure and ground state.", "In a chromate or an alkali metal's vanadate, the gap in r²SCAN can be too wide, as four were by 15 to 23% in our tests."], "values": {"electron_frohlich_coupling": 13.2, "electron_polaron_binding_meV": null, "electron_polaron_mass_m_e": null, "hole_frohlich_coupling": null, "hole_polaron_binding_meV": null, "hole_polaron_mass_m_e": null, "mean_longitudinal_polar_phonon_meV": 31}, "structure": {"cell": {"a": 16.102, "b": 5.779, "c": 14.409, "beta": 90.33}, "sites": [["Li", "4e", 0.25, 0.25, 0], ["Li", "4i", 0.1973, 0, 0.3835], ["Ba", "2a", 0, 0, 0], ["Ba", "2c", 0, 0, 0.5], ["Ba", "4i", 0.3646, 0, 0.7727], ["Ba", "4i", 0.365, 0, 0.2204], ["V", "4i", 0.0032, 0, 0.2484], ["V", "4i", 0.1893, 0, 0.6268], ["O", "4i", 0.0882, 0, 0.6794], ["O", "4i", 0.0872, 0, 0.318], ["O", "4i", 0.1701, 0, 0.5128], ["O", "8j", 0.0022, 0.2327, 0.178], ["O", "8j", 0.242, 0.2352, 0.6647], ["Cl", "4i", 0.185, 0, 0.8794], ["Cl", "4i", 0.1878, 0, 0.1211], ["Cl", "4i", 0.3837, 0, 0.9985], ["Cl", "4i", 0.4957, 0, 0.3847]], "relaxed_in": "r²SCAN", "starting_structure": "a measured one from the Crystallography Open Database"}, "ground_state": {"method": "r²SCAN", "program": "dft", "energy_above_hull_meV_per_atom": 0, "magnetic_order": "none"}, "notes_on_the_results": {"notes": ["ε∞ is 3.21 and ε₀ is 12.2, and 1/ε∞ − 1/ε₀, as a mean over directions, is 0.228. The longitudinal polar modes that screen most lie between 12 and 111 meV. One mean stands for them only roughly.", "Electrons, at the zone-boundary point k = (0, 0, 0.5): the conductivity mass is 6.7, and α uses ⟨√m⟩² = 6.5. Summed over the polar modes, α is 13.16, and with a mean phonon of 31 meV the length √(ħ/2mω) is 4.3 Å. The polaron is bound by 662 meV, and its mass is 3900. With the band's anisotropy, the coupling adds to the polaron's mass, to first order, as α = 15.83 would in a round band. By direction and band, the masses run from about 3.0 to 21 or more, so one mass stands for them only roughly. The polaron's binding and mass count as no value, since so strongly coupled a carrier may well trap itself and hop, which a large polaron's model doesn't describe.", "Holes, at the zone-boundary point k = (0.5, 0.5, −0.5): by our interpolation, one of their bands is flat, or curves the other way, in some direction, so no mass is given, and the model isn't applied.", "Each band within 0.12 eV of an edge is calculated out to 0.4 Å⁻¹ from it, and interpolated smoothly between the calculated directions. The conductivity mass is from the carriers' mean squared speed in those bands, by Boltzmann's weights. Their kT is set to two fifths of the phonons' energy, so that a parabolic band's current would be carried at that energy.", "For the coupling and the range of masses, a band is taken as a parabola in each direction, which understates α and the polaron's mass where it flattens further out. Where it doesn't reach the phonons' energy, the parabola is fitted where it comes nearest to that, and is rough. In the coupling, a split-off band counts by its Boltzmann factor at 300 K, or is left out if it's over 0.04 eV away and flat in some direction. A polaron's mass is the conductivity mass times the factor that Feynman's whole solution gives for the ellipsoid that best fits its band."]}, "run_times": {"this_property": ["r²SCAN DFPT Γ-point phonons, permittivity and Born charges with their ground state (36 atoms, 16 k-points, further k-points of its own for the field's response): 3.8 min on 16 vCPUs (Intel Xeon).", "r²SCAN single point with band energies, 2 runs (36 atoms, 16 k-points): 52 s (bands at 105 k-points) and 1.7 min (bands at 189 k-points) on 16 vCPUs (Intel Xeon).", "r²SCAN single point with band energies (36 atoms, 16 k-points, bands at 190 k-points): 47 s on 16 vCPUs (Intel Xeon).", "Together these used 1.9 vCPU-hours."]}}